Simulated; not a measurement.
{"formula": "Sc4Ag", "space_group": "I4/mmm", "property": "optical response and colour of a metal", "method": {"name": "r²SCAN", "program": "dft", "known_error": "In our tests on 21 metals, its reflectance near 633 nm missed the measured one by 4 percentage points in the median, but by 19 to 28 in copper, TiN and AuAl₂, and in an earlier test by 38 in VN."}, "notes": ["The spectrum is that of independent particles, without local fields or spin–orbit coupling. The free electrons' damping isn't calculated, but taken as 0.1 eV. The transitions between bands are smeared by 0.1 eV, and their lifetimes, which would smooth peaks and dips, are left out.", "A reflectance is a flat surface's at normal incidence, and the colour is that of its mirror reflection in daylight. They and ε are means over polarisations. The film is free-standing and has that mean ε, and the sunlight is AM1.5G. The sphere is far smaller than the wavelength, and a value for a range is a mean over photon energy.", "r²SCAN puts the filled d bands of Ag too high, so any transitions from them begin too low, in a true metal by some tenths of an eV. These are the figures of the magnetic order that is given, and can change much with that order. The plasma energy and colour can be far off if the moments are false.", "The lowest plasmon is taken as the first energy at which ε₁ rises through zero with an ε₂ under 2, or under 5 if that zero is sharp. The strongest peak of energy loss can lie far higher. Over 8 eV ε₁ often grazes zero, so the plasmon can be many eV wide, and another zero could have counted. Its energy hasn't been tested against measurement.", "The remaining notes are on the crystal's structure and ground state.", "r²SCAN can give a metal moments that are too large, or that the real one lacks, and can choose the wrong order."], "structure": {"cell": {"a": 3.353, "c": 20.688}, "sites": [["Sc", "4e", 0, 0, 0.1938], ["Sc", "4e", 0, 0, 0.415], ["Ag", "2a", 0, 0, 0]], "relaxed_in": "r²SCAN", "starting_structure": "a calculated one from the Alexandria database"}, "values": {"unscreened_plasma_energy_of_free_electrons_eV": 3.19, "least_unscreened_plasma_energy_over_polarisations_eV": 2.54, "polarisation_of_plasmon_and_onset": "across c", "lowest_plasmon_eV": 12.23, "interband_onset_eV": null, "reflectance_percent": {"450 nm": 43, "550 nm": 50, "633 nm": 47, "650 nm": 48}, "permittivity_at_633_nm": {"ε1": -0.78, "ε2": 13}, "interband_ε2": {"0.5 eV": 53, "0.75 eV": 35, "1 eV": 26, "1.25 eV": 22, "1.5 eV": 17, "2 eV": 13, "3 eV": 8.7, "5 eV": 3.1}, "plasmonic_quality_−ε1/ε2_at_633_nm": 0.06, "colour_CIELAB": {"L*": 75, "a*": -3, "b*": 6, "C*": 7}, "sunlight_absorbed_by_an_opaque_piece_percent": 46, "daylight_through_a_10_nm_film_percent": 35, "width_of_hyperbolic_range_eV": 0.0, "absorption_of_a_small_sphere_in_water_um2_per_um3": {"400 to 700 nm": 24, "700 to 1350 nm": 7.8}, "mean_interband_ε2_from_800_to_2500_nm": 29}, "ground_state": {"method": "r²SCAN", "program": "dft", "energy_above_hull_meV_per_atom": 50, "magnetic_order": "ferromagnetic"}, "notes_on_the_results": {"notes": ["The free electrons' plasma energy is 3.19 eV (3.5 across c and 2.5 along c). The plasmon is given for light polarised across c, where the crystal conducts best. That polarisation's ε₁ first rises through zero at 3.44 eV, but with an ε₂ of 7.1 that is too damped to count as a plasmon. The lowest zero that is sharp, or has little loss, is the plasmon at 12.23 eV. By axis, the lowest plasmons are: none under 8 eV (a zero at 3.44 eV is too damped) across c and 6.57 eV (a zero at 2.66 eV is too damped) along c.", "Up to 8 eV, the mean ε₂ of the transitions between bands has a local peak of 6.3 at 5.9 eV. For light polarised across c, the ε₂ of the transitions between bands is already over 1 at 0.3 eV, the lowest energy that is looked at, so no onset is given. A clear window, in which it stays under 1 just above the plasmon, is looked for only where the plasmon lies under 5 eV.", "Between 0.5 and 5 eV, a small sphere of it in water absorbs with its most prominent peak at 4.56 eV, where its cross-section for each volume is 99 μm² per μm³ and ε is −1.6 + 3.3i. The sphere's plasmon needs ε₁ near −3.5 and a small ε₂.", "From 2.67 eV to 3.17 eV, ε₁ is negative for one polarisation and positive for another, and that is the widest of several such stretches. But to count as hyperbolic it has to be larger in size than ε₂ in both, and no such range is 0.05 eV wide. Within that stretch it comes nearest at 2.92 eV, where ε is −1.5 + 8.8i across c and 0.53 + 9.0i along c."]}, "run_times": {"this_property": ["r²SCAN single point with independent-particle optics (5 atoms, 1,024 k-points, 512-point k-mesh for the optics, 89 bands, k·p interpolation between the k-points, spin-polarised): 89 s on 4 vCPUs (Intel Xeon)."]}}